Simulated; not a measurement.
{"formula": "ReO3Cl", "space_group": "P2_1/c", "property": "orbital make-up of the electronic states", "method": {"name": "r²SCAN+rVV10, with Löwdin's projections of the states", "program": "our DFT code", "known_error": "In our tests on 61 crystals, our DFT code and VASP agreed within 0.05 eV on a centre and 1 point on a share nine times in ten, but another choice of orbitals often changes a share by 10 to 60% of itself, and typically moves a centre by 0.1 eV, or by 0.3 for an early metal's d and 0.7 for a metal's p."}, "notes": ["Our DFT code projects the states on free atoms' orbitals, made orthogonal by Löwdin's method, and our own script averages over energy, so counts and shares are approximate.", "A shell's centre is the mean energy of the middle 80% of its filled states, over all its element's atoms, and its marks are the means around their 10% and 90% points. Its count includes its share of the bonds, so a formally empty shell has one too.", "What a shell has below the lowest energy that is counted, as in the 2s bands of N, O and F, is left out, so its count can be short.", "Energies are from the valence-band top, and states are counted down to −12 eV. A shell may have gaps between its marks, so its centre is a mean and needn't be a level. Weight in a distant band can pull a mark far out, and the centre too.", "The shares of the highest filled and the lowest empty state are means over any states that are degenerate with them. Those within 0.3 eV can differ, since a flatter band nearby can outweigh that state.", "The rest of the states lies in shells that aren't named, such as most elements' outer s, or in no orbital, as between the atoms. Most metals' empty p shells aren't projected on, so their neighbours' counts and shares take in part of that weight.", "These states are calculated without spin–orbit coupling, which would split Re 5d.", "The remaining notes are on the crystal's structure and ground state.", "In a crystal of molecules, the gap in r²SCAN+rVV10 was typically 35 to 45% narrower than by G₀W₀ in our tests."], "values": {"filled_shells": {"Re 5d": {"electrons_per_atom": 4.0, "centre_eV": -4.03, "lower_mark_eV": -4.7, "upper_mark_eV": -3.3}, "O 2p": {"electrons_per_atom": 4.6, "centre_eV": -2.02, "lower_mark_eV": -4.4, "upper_mark_eV": -0.3}, "Cl 3p": {"electrons_per_atom": 5.2, "centre_eV": -1.61, "lower_mark_eV": -4.0, "upper_mark_eV": -0.4}}, "shares_within_0.3_eV_of_the_valence_band_top_percent": {"O 2p": 83, "Cl 3p": 15, "the rest": 1}, "shares_within_0.3_eV_of_the_conduction_band_bottom_percent": {"Re 5d": 49, "O 2p": 40, "Cl 3p": 6, "the rest": 5}, "shares_of_the_highest_filled_state_percent": {"O 2p": 88, "Cl 3p": 11, "the rest": 1}, "shares_of_the_lowest_empty_state_percent": {"Re 5d": 50, "O 2p": 39, "Cl 3p": 5, "the rest": 6}}, "structure": {"cell": {"a": 5.529, "b": 8.774, "c": 8.801, "beta": 123.32}, "sites": [["Re", "4e", 0.074, 0.2255, 0.269], ["O", "4e", 0.0748, 0.1688, 0.4541], ["O", "4e", 0.1982, 0.0925, 0.8095], ["O", "4e", 0.2755, 0.7293, 0.4104], ["Cl", "4e", 0.3509, 0.0677, 0.2306]], "relaxed_in": "r²SCAN+rVV10", "starting_structure": "a calculated one from the Materials Project"}, "ground_state": {"method": "r²SCAN+rVV10", "program": "our DFT code", "energy_above_hull_meV_per_atom": 0, "magnetic_order": "none"}, "run_times": {"this_property": ["Our DFT code, r²SCAN+rVV10 single point with density of states (20 atoms, 60 k-points, 560-point k-mesh for the density of states): 39 s on 16 vCPUs (AMD EPYC)."]}}